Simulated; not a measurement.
{"formula": "Y5CTe5", "space_group": "C2/m", "property": "Bader charges", "method": {"name": "r²SCAN+rVV10, with Bader's analysis of the density", "program": "our DFT code", "known_error": "In our tests on over 100 crystals, our DFT code's and VASP's mean charges of an element differed by 0.01 e in the median, and by about 0.3 e at most, in perchlorates, where our DFT code's match a calculation with all the electrons."}, "notes": ["Sites are numbered by element in the order of the structure's list, and are given only where an element's atoms differ by 0.05 e or more.", "A Bader charge is not an oxidation state: in a salt it's usually smaller, and in an alloy it also counts how the atoms share the space.", "Our own script averages the atoms' charges, and gives any maximum of the density on a bond between two like atoms of a non-metal or metalloid to those atoms.", "Electrons between the atoms, as in an electride, count as an atom's unless the density has a maximum there.", "The values leave out spin–orbit coupling."], "values": {"mean_charges_e": {"Y": 1.78, "C": -2.33, "Te": -1.32}, "charges_of_unlike_sites_e": {"Te1": -1.24, "Te2": -1.36, "Te3": -1.31}, "mean_basin_volumes_Å3": {"Y": 16.2, "C": 25.5, "Te": 41.8}}, "structure": {"cell": {"a": 13.335, "b": 5.993, "c": 8.364, "beta": 109.26}, "sites": [["Y", "2a", 0, 0, 0], ["Y", "4i", 0.3562, 0, 0.1405], ["Y", "4i", 0.3591, 0, 0.7135], ["C", "2b", 0, 0.5, 0], ["Te", "2d", 0, 0.5, 0.5], ["Te", "4i", 0.1597, 0, 0.8151], ["Te", "4i", 0.1792, 0, 0.3349]], "relaxed_in": "r²SCAN+rVV10", "starting_structure": "a calculated one from the Alexandria database"}, "ground_state": {"method": "r²SCAN+rVV10", "program": "our DFT code", "energy_above_hull_meV_per_atom": 79, "magnetic_order": "none"}, "notes_on_the_results": {"notes": ["The remaining notes are on the crystal's structure and ground state.", "The ground state's Fermi level lies about 0.7 eV above a gap of about 0.4 eV, with 1 electron between them for every 11 atoms."]}, "run_times": {"this_property": ["Our DFT code, r²SCAN+rVV10 single point with Bader charges (11 atoms, 288 k-points): 27 s on 16 vCPUs (Intel Xeon)."]}}